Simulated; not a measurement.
{"formula": "La2Zn7Ge", "space_group": "P-4m2", "property": "electric field gradients and quadrupole couplings", "method": {"name": "r²SCAN", "program": "dft", "known_error": "In our tests on 74 crystals, 83 quadrupole couplings of various elements lay typically 10% from the measured ones, and within 25% four times in five, though small ones can be far off."}, "notes": ["The gradients are for atoms at rest. Vzz is the tensor's principal value of largest size. A coupling is the size of eQVzz/h, for the isotope's tabulated quadrupole moment Q (Stone, IAEA, INDC(NDS)-0833, 2021). A site's number counts its element's sites in the structure's order."], "caution": "Some of these results are doubtful; see the notes after them.", "structure": {"cell": {"a": 4.313, "c": 10.398}, "sites": [["La", "2g", 0, 0.5, 0.2496], ["Zn", "1a", 0, 0, 0], ["Zn", "1b", 0.5, 0.5, 0], ["Zn", "1c", 0.5, 0.5, 0.5], ["Zn", "2g", 0, 0.5, 0.6346], ["Zn", "2g", 0, 0.5, 0.8722], ["Ge", "1d", 0, 0, 0.5]], "relaxed_in": "r²SCAN", "starting_structure": "a calculated one from the Alexandria database"}, "values": {"sites": {"La": {"Vzz_1e21_V_per_m2": -5.93, "asymmetry": 0.93, "Vzz_axis": "at right angles to c", "isotope": "139La", "quadrupole_coupling_size_MHz": 29.5, "highest_NQR_line_MHz": 5.73}, "Zn1": {"Vzz_1e21_V_per_m2": -3.22, "asymmetry": 0.0, "isotope": "67Zn", "quadrupole_coupling_size_MHz": 9.5, "highest_NQR_line_MHz": 2.85}, "Zn2": {"Vzz_1e21_V_per_m2": -1.98, "asymmetry": 0.0, "isotope": "67Zn", "quadrupole_coupling_size_MHz": 5.84, "highest_NQR_line_MHz": 1.75}, "Zn3": {"Vzz_1e21_V_per_m2": -5.74, "asymmetry": 0.0, "isotope": "67Zn", "quadrupole_coupling_size_MHz": 16.9, "highest_NQR_line_MHz": 5.08}, "Zn4": {"Vzz_1e21_V_per_m2": 1.29, "asymmetry": 0.6, "isotope": "67Zn", "quadrupole_coupling_size_MHz": 3.82, "highest_NQR_line_MHz": 1.08}, "Zn5": {"Vzz_1e21_V_per_m2": 0.53, "asymmetry": 0.47, "isotope": "67Zn", "quadrupole_coupling_size_MHz": 1.56, "highest_NQR_line_MHz": 0.45}, "Ge": {"Vzz_1e21_V_per_m2": -8.16, "asymmetry": 0.0, "isotope": "73Ge", "quadrupole_coupling_size_MHz": 38.7, "highest_NQR_line_MHz": 6.44}}}, "ground_state": {"method": "r²SCAN", "program": "dft", "energy_above_hull_meV_per_atom": 51, "magnetic_order": "none"}, "notes_on_the_results": {"notes": ["At Zn1, Zn2, Zn3, Zn4, Zn5 and Ge, a coarser mesh of k-points may change the gradient by up to a quarter, or by 0.04 × 10²¹ V/m² where it is small.", "Where the asymmetry is near 1, Vzz's sign and axis say little."]}, "run_times": {"this_property": ["r²SCAN single point with electric field gradients (10 atoms, 2,000 k-points): 36 s on 16 vCPUs (AMD EPYC).", "r²SCAN single point with electric field gradients (10 atoms, 968 k-points): 58 s on 4 vCPUs (AMD EPYC).", "Together these used 13 vCPU-minutes."]}}